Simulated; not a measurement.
{"formula": "Cu3MnS4", "space_group": "P-43m", "property": "relaxed structure and formation energy", "method": {"name": "r²SCAN", "program": "dft", "known_error": "On compounds other than oxides and halides in our tests, it missed measured formation enthalpies by 0.06 eV per atom and volumes by 1.6% on average. Its competing phases and elements may have used any of our builds. Put on one zero, their energies agreed within 0.13 meV per atom in nine of ten, but about one magnetic run in fifty ended in another state."}, "notes": ["A learned potential took the relaxation's first steps, and DFT finished it. No distortion of lower symmetry was looked for, except any that an order of spins or orbitals brings, so the crystal may be unstable against one.", "The hull is built from a list of measured and predicted phases of these elements, in the same method. Most of those were relaxed by a learned potential and then loosely by DFT, which in a few left the potential's cell as it was.", "In our tests the cohesive energies of 22 transition metals missed by 0.4 eV per atom on average, and a compound carries its elements' errors in proportion.", "The formation energy is relative to fcc Cu, antiferromagnetic δ-Mn (lower in r²SCAN than its usual form) and orthorhombic S₈.", "Its gap is called direct or indirect in the zone of the magnetic cell, which is twice as large as the crystal's primitive cell and folds its bands.", "r²SCAN can choose the wrong magnetic order, or give one to a crystal that really has none."], "caution": "Some of these results are doubtful; see the notes after them.", "values": {"formation_energy_eV_per_atom": -0.463, "energy_above_hull_meV_per_atom": 38, "cohesive_energy_eV_per_atom": 3.8, "band_gap_eV": 0.32, "gap_is_direct": false, "least_direct_gap_eV": 0.34, "density_g_per_cm3": 3.94, "volume_Å3_per_atom": 19.71, "magnetic_order": "antiferromagnetic", "kind_of_order_is_decided_in_this_method": true, "net_moment_μB_per_formula_unit": 0.0, "dimensions_of_bonding": 3, "is_polar": false, "nearest_neighbours_Å": {"Mn–S": 2.18, "Cu–S": 2.29}, "neighbours": {"Cu": "4 S at 2.29 Å and 2 Mn at 2.70 Å [CuS₄ tetrahedron, angles 102 to 113°]", "Mn": "4 S at 2.18 Å and 6 Cu at 2.70 Å [MnS₄ tetrahedron]", "S": "1 Mn at 2.18 Å and 3 Cu at 2.29 Å"}, "shortest_distances_of_other_pairs_Å": {"Cu–Cu": 3.82}, "lowest_mixture_of_other_formulas": [{"formula": "CuMn2S4", "space_group": "Fd-3m", "share_of_atoms": 0.438, "formation_energy_eV_per_atom": -0.788, "structure_is_by_analogy": true}, {"formula": "Cu3S2", "space_group": "P-42_1m", "share_of_atoms": 0.312, "formation_energy_eV_per_atom": -0.267, "structure_is_by_analogy": true}, {"formula": "CuS", "space_group": "R-3m", "share_of_atoms": 0.25, "formation_energy_eV_per_atom": -0.293, "structure_is_from": "our own calculations"}], "energy_above_that_mixture_meV_per_atom": 38}, "structure": {"cell": {"a": 5.402}, "sites": [["Cu", "3c", 0, 0.5, 0.5], ["Mn", "1b", 0.5, 0.5, 0.5], ["S", "4e", 0.2673, 0.2673, 0.2673]], "relaxed_in": "r²SCAN", "before_relaxation": {"source": "a calculated one, made by putting other elements into a structure from the Materials Project or the Crystallography Open Database and relaxing it with the learned potential PET-OMat", "space_group": "P-43m", "cell": {"a": 5.427}, "sites": [["Cu", "3c", 0, 0.5, 0.5], ["Mn", "1b", 0.5, 0.5, 0.5], ["S", "4e", 0.2671, 0.2671, 0.2671]]}}, "notes_on_the_results": {"notes": ["Through its 4 S, Cu shares edges with 2 Mn, and corners with 8 Cu (Cu–S–Cu 113°). Through its 4 S, Mn shares edges with 6 Cu.", "Another structure of this formula, one built by analogy in space group I-42m, lies 23 meV per atom below the crystal. That structure has a formation energy of −0.486 eV per atom and 17.8 Å³ per atom, and is listed with 8 atoms in its primitive cell. On its own mesh of k-points, that structure's gap is zero in r²SCAN (a full calculation may find another magnetic order, and a gap that differs by about 1 eV).", "The CuS in the mixture lies 8 meV per atom below a measured form, which is in space group P6_3/mmc (COD 9009723).", "The relaxed crystal is itself among the listed phases, one built by analogy with a form of Cu₃VS₄.", "Without a U, the gap in r²SCAN of a compound with moments on an open d shell can be several times too narrow."]}, "run_times": {"relaxation_and_ground_state": ["r²SCAN single point, 6 runs (spin-polarised): from 7 s (8 atoms, 54 k-points) to 39 s (8 atoms, 9×9×9 k-mesh) on 4 vCPUs, summing to 2.3 min.", "r²SCAN relaxation, 2 runs (8 atoms, spin-polarised): 15 s (256 k-points, 2 steps) and 27 s (128 k-points, 5 steps) on 4 vCPUs.", "r²SCAN single point, 5 runs (light settings): from 7 s (8 atoms, 256 k-points) to 39 s (16 atoms, 128 k-points, spin-polarised) on 4 vCPUs (AMD EPYC), summing to 1.9 min.", "r²SCAN single point, 2 runs (spin-polarised): 24 s (32 atoms, 64 k-points, light settings) and 34 s (16 atoms, 432 k-points) on 16 vCPUs (AMD EPYC).", "r²SCAN single point with band energies (16 atoms, 432 k-points, bands at 65 k-points, spin-polarised): 3.6 min on 4 vCPUs (Intel Xeon Platinum 8488C).", "r²SCAN single point with band energies (16 atoms, 432 k-points, bands at 26 k-points, spin-polarised): 48 s on 16 vCPUs (AMD EPYC).", "Together these used 62 vCPU-minutes."]}}